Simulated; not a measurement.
{"formula": "Ti2V2Al", "space_group": "C2/m", "property": "electric field gradients and quadrupole couplings", "method": {"name": "r²SCAN", "program": "dft", "known_error": "In our tests on 74 crystals, none a known magnet or with a U, 83 quadrupole couplings lay typically 10% from the measured ones, but small ones can be far off, and in four salts with nearly degenerate d orbitals Fe's Mössbauer splittings were mostly 1.6 to 3 times too large."}, "notes": ["The gradients are for atoms at rest. Vzz is the tensor's principal value of largest size. A coupling is the size of eQVzz/h, for the isotope's tabulated quadrupole moment Q (Stone, IAEA, INDC(NDS)-0833, 2021).", "The gradients are those of the magnetic state, whose order, uneven filling of the orbitals or slight distortion can give a site a gradient or an asymmetry that the structure's symmetry forbids. Where it makes a site's atoms differ, the largest is given. An NQR line leaves out the hyperfine field of that order, which would split it.", "The remaining notes are on the crystal's structure and ground state.", "r²SCAN can give a metal moments that are too large, or that the real one lacks, and can choose the wrong order."], "caution": "Some of these results are doubtful; see the notes after them.", "structure": {"cell": {"a": 12.976, "b": 4.349, "c": 2.793, "beta": 96.61}, "sites": [["Ti", "4i", 0.3909, 0, 0.5523], ["V", "4i", 0.2041, 0, 0.8318], ["Al", "2a", 0, 0, 0]], "relaxed_in": "r²SCAN", "starting_structure": "a calculated one from the Alexandria database"}, "values": {"sites": {"Ti": {"Vzz_1e21_V_per_m2": 1.9, "asymmetry": 0.46, "isotope": "49Ti", "quadrupole_coupling_size_MHz": 11.3, "highest_NQR_line_MHz": 2.38}, "V": {"Vzz_1e21_V_per_m2": 2.5, "asymmetry": 0.03, "isotope": "51V", "quadrupole_coupling_size_MHz": 3.15, "highest_NQR_line_MHz": 0.674}, "Al": {"Vzz_1e21_V_per_m2": 2.09, "asymmetry": 0.19, "Vzz_axis": "at 90° to its shortest bond (to V)", "isotope": "27Al", "quadrupole_coupling_size_MHz": 7.4, "highest_NQR_line_MHz": 2.2}}}, "ground_state": {"method": "r²SCAN", "program": "dft", "energy_above_hull_meV_per_atom": 67, "magnetic_order": "antiferromagnetic"}, "notes_on_the_results": {"notes": ["By Löwdin's projections, Al's p orbital along the axis of Vzz holds 0.79 electrons, and the two across it 1.00 each on average. These counts move charge from anions to cations, so they compare only between sites with like neighbours, and to about 0.03 electron. In our tests such counts followed large changes of a gradient, but not always those of about 10%.", "At Ti and V, a coarser mesh of k-points may change the gradient by up to a quarter, or by 0.04 × 10²¹ V/m² where it is small.", "The remaining notes are on the crystal's structure and ground state.", "Another structure of this formula, one built by analogy with a form of Ti₂V₂Rh, in space group I4/mmm, lies 27 meV per atom below the crystal."]}, "run_times": {"this_property": ["r²SCAN single point with electric field gradients, 2 runs (10 atoms, spin-polarised): 2.6 min (1,296 k-points) and 4.4 min (2,880 k-points) on 16 vCPUs (Intel Xeon).", "r²SCAN single point (10 atoms, 576 k-points, spin-polarised): 75 s on 16 vCPUs (Intel Xeon).", "Together these used 2.2 vCPU-hours."]}}